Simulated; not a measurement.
{"formula": "C11H9BrN2O2", "space_group": "P-1", "property": "effective masses", "method": {"name": "r²SCAN+rVV10 without spin–orbit coupling or phonons, as the bare bands' conductivity masses, averaged over each edge's carriers at 300 K", "program": "The DFT code and BoltzTraP2 26.3.1"}, "notes": ["A carrier's mass is the harmonic mean over directions.", "The distance to the next band is the least at one k-point, among the states within 0.1 eV of the edge.", "Coordinates of k are in the reciprocal axes of the conventional cell.", "The remaining notes are on the crystal's structure and ground state.", "In a crystal of molecules, the gap in r²SCAN+rVV10 was typically 35 to 45% narrower than by G₀W₀ in our tests."], "structure": {"cell": {"a": 5.205, "b": 10.125, "c": 11.05, "alpha": 70.28, "beta": 75.69, "gamma": 75.5}, "sites": [["C", "2i", 0.0008, 0.2071, 0.408], ["C", "2i", 0.0789, 0.5003, 0.7615], ["C", "2i", 0.0962, 0.4452, 0.3384], ["C", "2i", 0.1348, 0.3056, 0.4192], ["C", "2i", 0.2155, 0.9388, 0.1663], ["C", "2i", 0.2411, 0.0775, 0.0913], ["C", "2i", 0.3045, 0.2651, 0.5186], ["C", "2i", 0.354, 0.8652, 0.269], ["C", "2i", 0.4141, 0.1404, 0.1222], ["C", "2i", 0.4444, 0.9285, 0.7766], ["C", "2i", 0.4751, 0.0678, 0.7013], ["H", "2i", 0.0321, 0.5572, 0.1461], ["H", "2i", 0.0831, 0.8856, 0.1447], ["H", "2i", 0.1518, 0.5847, 0.7758], ["H", "2i", 0.1329, 0.134, 0.0112], ["H", "2i", 0.251, 0.4237, 0.731], ["H", "2i", 0.2263, 0.0627, 0.5863], ["H", "2i", 0.3231, 0.4868, 0.4226], ["H", "2i", 0.3117, 0.8764, 0.7546], ["H", "2i", 0.3275, 0.7582, 0.3251], ["O", "2i", 0.214, 0.5399, 0.3486], ["O", "2i", 0.4187, 0.3562, 0.527], ["N", "2i", 0.1079, 0.8766, 0.5983], ["N", "2i", 0.3272, 0.13, 0.5992], ["Br", "2i", 0.4665, 0.3286, 0.0208]], "relaxed_in": "r²SCAN+rVV10", "starting_structure": "a measured one from the Crystallography Open Database"}, "values": {"electron_mass_mₑ": 4.7, "electron_masses_by_direction_mₑ": {"at 4° from [1−11]": 2.1, "at 25° from a": 7.4, "at 10° from [1−1−1]": 34}, "electron_density_of_states_mass_mₑ": 5.6, "effective_density_of_conduction_states_at_300_K_per_cm3": 3.3e+20, "conduction_bottom_at": "zone-boundary point k = (0.5, 0, 0)", "distance_to_the_next_conduction_band_eV": 0.11, "hole_mass_mₑ": 5.8, "hole_masses_by_direction_mₑ": {"at 25° from [101]": 3.0, "at 28° from [11−1]": 7.9, "at 16° from b": 17}, "hole_density_of_states_mass_mₑ": 6.2, "effective_density_of_valence_states_at_300_K_per_cm3": 3.9e+20, "valence_top_at": "zone-boundary point k = (0.5, 0, 0)", "distance_to_the_next_valence_band_eV": 0.02}, "ground_state": {"method": "r²SCAN+rVV10", "program": "dft", "energy_above_hull_meV_per_atom": 278, "magnetic_order": "none"}, "notes_on_the_results": {"notes": ["The remaining notes are on the crystal's structure and ground state.", "Its volume ends 7% smaller than in the measured structure from which it began. The calculation leaves out thermal and zero-point expansion."], "on_the_method": {"known_error": "We have no test on crystals of molecules or on bands as narrow as its electrons' and holes', whose masses depend strongly on the functional, and whose real carriers often hop as small polarons."}}, "run_times": {"this_property": ["r²SCAN+rVV10 single point with band energies, 6 runs (50 atoms, 20 k-points): from 9 s (bands at 1 k-point) to 38 s (bands at 320 k-points) on 16 vCPUs, summing to 2.6 min.", "BoltzTraP2, band interpolation and Boltzmann transport (50 atoms, 4 bands, 566 irreducible k-points): 5 s on 4 vCPUs (AMD EPYC).", "Together these used 42 vCPU-minutes."]}}